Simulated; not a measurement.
{"formula": "ZnAu2F12", "space_group": "C2/c", "property": "band gap under pressure", "method": {"name": "r²SCAN, from cells of slightly less and more volume with the shape and atoms relaxed, at 0 K", "program": "dft", "known_error": "In our tests of r²SCAN on nine mostly stiff crystals without moments, the gap's dE/d ln V was on average 1.0 eV from the measured one and its dE/dP 7 meV per GPa, though a soft crystal's error per GPa can be many times that."}, "notes": ["The slopes leave out spin–orbit coupling, which can change them.", "The remaining notes are on the crystal's structure and ground state.", "In our tests on compounds of Rh, Ir, Pd, Pt or Au with oxygen or a halogen, the gap in r²SCAN was typically 30 to 50% narrower than HSE06's, which may itself be too wide."], "caution": "Some of these results are doubtful; see the notes after them.", "values": {"gap_slope_with_pressure_meV_per_GPa": 10.5, "gap_slope_with_log_volume_eV": -0.31, "least_direct_gap_slope_with_log_volume_eV": -0.31, "hydrostatic_bulk_modulus_GPa": 29.2}, "structure": {"cell": {"a": 10.565, "b": 8.489, "c": 9.834, "beta": 117.11}, "sites": [["Zn", "4e", 0, 0.1664, 0.25], ["Au", "8f", 0.2487, 0.0007, 0.6232], ["F", "8f", 0.1261, 0.1595, 0.4788], ["F", "8f", 0.1262, -0.0014, 0.7243], ["F", "8f", 0.1336, 0.3489, 0.7376], ["F", "8f", 0.131, 0.3345, 0.2396], ["F", "8f", 0.132, 0.157, 0.9914], ["F", "8f", 0.1341, 0.4955, 0.4742]], "relaxed_in": "r²SCAN", "starting_structure": "a guess, made by putting other elements into another crystal's structure, and relaxing or resizing it with learned potentials"}, "ground_state": {"method": "r²SCAN", "program": "dft", "energy_above_hull_meV_per_atom": 0, "band_gap_eV": 2.37, "band_gap_with_spin_orbit_eV": 2.36, "magnetic_order": "none"}, "notes_on_the_results": {"notes": ["With 2% less and more volume (steps of 0.02 in ln V), and the shape and atoms relaxed, the pressure changes by +0.63 and −0.54 GPa, which is a bulk modulus of 29.2 GPa. Each 1% of volume changes a by 0.12%, b by 0.40% and c by 0.42%, and the angles too.", "The r²SCAN gap changes by +6 meV when squeezed and by −6 meV when stretched, so dE/d ln V is −0.31 eV and dE/dP is 10.5 meV per GPa.", "The gap stays direct, so the least direct gap has nearly the same slope.", "A slope of under 1 eV in the volume is within the method's error, so even its sign is unsure."]}, "run_times": {"this_property": ["r²SCAN relaxation in a fixed cell, 9 runs (30 atoms, 128 k-points): from 24 s (1 step) to 53 s (5 steps) on 16 vCPUs (AMD EPYC), summing to 5.9 min.", "r²SCAN single point with band energies, 3 runs (30 atoms, bands at 56 k-points): from 15 s to 17 s (both of those: 36 k-points) on 16 vCPUs (AMD EPYC), summing to 48 s.", "Together these used 1.8 vCPU-hours."]}}